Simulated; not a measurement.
{"formula": "Rb3Ag2PuCl9", "space_group": "C2/m", "property": "magnetic ground state among collinear orders", "method": {"name": "r²SCAN+rVV10", "program": "dft", "known_error": "On compounds of Ce, Yb and the actinides in our tests, it told rightly whether a magnet has a net moment or is an antiferromagnet in 29 of 41, and gave moments to 30 of 43 that have no magnetic order."}, "notes": ["The moments are spins alone, and a site's is that within a sphere whose radius is about 0.4 of its atom's shortest bond.", "The values with spin–orbit coupling rest on a further run, with no atom moved and the spins started along c. All the others leave it out. A small change in an actinide's spin doesn't show that the coupling matters little.", "A partly filled 5f shell has several states in r²SCAN, and a calculation can end in one that is up to 0.1 eV per atom above the lowest, with another gap and another ranking of the magnetic orders. An order of the 5f electrons can distort a crystal far more here than it really does: in our tests it strained a cubic one by 3.5%.", "The moments on plutonium are the spins alone, without the orbital moment, which opposes the spin and is usually as large or larger. The real moments on plutonium, and their order, may be quite different, or they may vanish. With five 5f electrons plutonium's real moment is about 1 μB at most, and with six it is zero, so a larger spin here doesn't mean a larger real moment.", "r²SCAN puts the filled 5f levels of plutonium too high and the empty ones too low, so the real gap may be much wider than r²SCAN's, as it was by 1.5 to 2 eV in our tests of three dioxides."], "caution": "Some of these results are doubtful; see the notes after them.", "values": {"magnetic_order": "antiferromagnetic", "kind_of_order_is_decided_in_this_method": true, "net_moment_μB_per_formula_unit": 0.0, "site_moments_μB": {"Pu": [4.15, -4.15]}, "with_spin_orbit": {"sizes_of_spin_moments_μB": {"Pu": 3.91}}, "without_it_on_the_same_k_points": {"sizes_of_spin_moments_μB": {"Pu": 4.15}}, "list_of_orders": [{"order": "the ground state's order (spins opposed in all of the Pu–Pu pairs at 7.29 Å and none at 9.24 Å)", "energy_meV_per_magnetic_atom": -5.3}, {"order": "spins opposed in all of the Pu–Pu pairs at 7.29 Å and all at 9.24 Å", "energy_meV_per_magnetic_atom": -5.2}, {"order": "spins opposed in none of the Pu–Pu pairs at 7.29 Å and all at 9.24 Å", "energy_meV_per_magnetic_atom": -0.9}, {"order": "parallel spins", "energy_meV_per_magnetic_atom": 0}]}, "structure": {"cell": {"a": 12.505, "b": 7.504, "c": 9.245, "beta": 90.69}, "sites": [["Rb", "2a", 0, 0, 0], ["Rb", "4i", 0.3278, 0, 0.2774], ["Ag", "4i", 0.3317, 0, 0.8398], ["Pu", "2c", 0, 0, 0.5], ["Cl", "2b", 0, 0.5, 0], ["Cl", "4e", 0.25, 0.25, 0], ["Cl", "4i", 0.1946, 0, 0.6163], ["Cl", "8j", 0.0573, 0.2473, 0.3183]], "relaxed_in": "r²SCAN+rVV10", "starting_structure": "a calculated one from the Alexandria database"}, "ground_state": {"method": "r²SCAN+rVV10", "program": "dft", "energy_above_hull_meV_per_atom": 25}, "notes_on_the_results": {"notes": ["By their coarse meshes of k-points, the list's energies can be several meV off.", "The crystal's relaxation began in space group P-3m1 with 15 atoms in the primitive cell, and didn't keep that symmetry.", "Spins are opposed in all of the Pu–Pu pairs at 7.29 Å and in none at 7.50 Å. The spins form alternating (100) layers, 6.3 Å apart. With its spins parallel, the net moment is 4.01 μB per formula unit, which counts the spin outside the spheres too.", "This is the lowest state found from 15 collinear starts. The list's distances and energies, per Pu, are from rougher runs with fewer k-points, on one structure close to the final one. With the two compared states relaxed and with the full k-points, this state lies 5.0 meV per Pu below parallel spins.", "The starting structure's symmetry leaves electrons in a partly filled degenerate level, so strains that split it were tried too, and led to this state. Parallel spins weren't found with the same distortion, so the small difference between the two may hold more than a coupling of the spins.", "Spin–orbit coupling, which the search of orders leaves out, splits an f shell's levels by itself, so the real crystal may gain nothing by distorting.", "The ground state's band edges weren't searched for again with spin–orbit coupling, so its gap with that may be too wide."]}}